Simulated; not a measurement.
{"formula": "PaVO4", "space_group": "Cmmm", "property": "magnetic ordering temperature, exchange couplings and magnons", "method": {"name": "r²SCAN fit to collinear orders' energies, with a classical Monte Carlo", "program": "The DFT code and UppASD 6.0.2", "known_error": "On insulators in our tests, it came within a quarter of the measured ordering temperature for 8 of 17, and was mostly too high."}, "notes": ["The couplings are from the energies of collinear orders, with the relaxed crystal held. 20 runs were made, in cells of up to 24 atoms. The k-meshes have 60 to 120 points.", "The Curie–Weiss temperature is much rougher than an ordering temperature, and can have the wrong sign where couplings compete.", "A coupling's neighbours are the number of such pairs that an atom of its first site has, on average.", "With the same couplings, quantum spins S would have mean-field and Curie–Weiss temperatures (S + 1)/S times as large as these classical ones.", "The values leave out spin–orbit coupling.", "The remaining notes are on the crystal's structure and ground state.", "Few compounds of Pa have been made, so a missing competing phase is likelier than usual.", "r²SCAN can choose the wrong magnetic order, or give one to a crystal that really has none."], "caution": "The crystal's structure or ground state is in some doubt; see the notes after the results.", "values": {"curie_temperature_K": 40, "mean_field_temperature_K": 64, "curie_weiss_temperature_K": 64, "model_keeps_the_order": true, "magnon_bandwidth_meV": 33, "spin_wave_stiffness_meV_Å2": 42, "exchange_stiffness_pJ_per_m": 0.43, "mean_spins_with_what_they_induce_μB": {"V": 2.0}, "chief_couplings": [{"pair": "V–V", "distance_Å": 3.49, "neighbours": 2, "J_meV": 5.93}, {"pair": "V–V", "distance_Å": 4.7, "neighbours": 4, "J_meV": 0.97}, {"pair": "V–V", "distance_Å": 5.85, "neighbours": 8, "J_meV": 0.12}, {"pair": "V–V", "distance_Å": 6.59, "neighbours": 2, "J_meV": -0.26}, {"pair": "V–V", "distance_Å": 6.69, "neighbours": 2, "J_meV": 0.09}, {"pair": "V–V", "distance_Å": 6.98, "neighbours": 2, "J_meV": -0.28}, {"pair": "V–V", "distance_Å": 7.46, "neighbours": 4, "J_meV": 0.21}]}, "structure": {"cell": {"a": 6.592, "b": 6.694, "c": 3.492}, "sites": [["Pa", "2a", 0, 0, 0], ["V", "2c", 0.5, 0, 0.5], ["O", "4h", 0.2055, 0, 0.5], ["O", "4i", 0, 0.3146, 0]], "relaxed_in": "r²SCAN", "starting_structure": "a calculated one from the Alexandria database"}, "ground_state": {"method": "r²SCAN", "program": "dft", "energy_above_hull_meV_per_atom": 130, "magnetic_order": "ferromagnetic"}, "notes_on_the_results": {"notes": ["They are fitted to E = −Σ J e·e over pairs of unit vectors, so a positive J favours parallel spins. There are 7 couplings, out to 7.5 Å, which take in those of longer bonds. The fit misses the energies by 0.03 meV per spin, where those energies span 17 meV per spin.", "All of one atom's couplings add up to: V +16.6 meV.", "In the model this order is stable against every small turn, so no spiral, canting or other order lies lower.", "The magnons are from linear spin-wave theory without anisotropy. Their stiffness is the geometric mean of three principal values that run from 31 to 70 meV Å².", "The remaining notes are on the crystal's structure and ground state.", "The crystal lies 130 meV per atom above another structure of this formula, one from our own calculations in space group P2/c.", "Without a U, the gap in r²SCAN of a compound with moments on an open d shell can be several times too narrow."]}, "run_times": {"this_property": ["r²SCAN single point, 10 runs (12 atoms, spin-polarised): from 12 s (108 k-points) to 42 s (120 k-points) on 4 vCPUs (Intel Xeon), summing to 3.6 min.", "r²SCAN single point, 10 runs (24 atoms, spin-polarised): from 6 s to 39 s (both of those: 60 k-points) on 16 vCPUs, summing to 2.9 min.", "UppASD, classical Heisenberg Monte Carlo temperature scan with the model's ground state and spin waves (1 spin and 12 couplings per cell, supercells of some thousands of spins): 22 s on 16 vCPUs (AMD EPYC).", "Together these used 66 vCPU-minutes."]}}